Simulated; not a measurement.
{"material": "ScPt₃ on Ga₂AsP(001)", "family": "metallic compounds on III–V and II–VI semiconductors", "design": {"semiconductor": "Ga2AsP", "face": "(001)", "contact": "ScPt3"}, "name": "ScPt₃ on Ga₂AsP(001)", "semiconductor": "Ga2AsP", "semiconductor_face": "(001)", "contact": "ScPt3", "contact_structure": "relaxed from COD 1523300", "contact_space_group": "Pm-3m", "spin": "none, so any magnetic order is left out", "terminating_element": null, "segregated_element": null, "method": "Periodic cells of alternating semiconductor and contact, each with two interfaces and its own orientation of the contact, which takes the strain. The learned potential PET-MAD chose each cell's endings and arrangement. Our DFT code then relaxed all but the semiconductor's middle in r²SCAN (PAW, 480 eV). A barrier joins r²SCAN's Fermi level to the bulk's HSE06 band edges through the electrostatic potential in that middle, with spin–orbit coupling in the valence edge. It and the interface energy are means of the cell's two interfaces. The interface energy is against the bulk semiconductor and the strained contact, whose strain energy is the learned potential's, at the chemical potentials given, which are in the middle of any range that is left free, and against the pure element for any added atoms. That with no reservoir has each cell at the potentials that favour it least, of those that the two crystals allow with the difference between the two mixed elements held as given. A relaxation has settled once its forces are under 0.12 eV/Å and the next step promises under 0.03 eV, or once they are under 0.35 eV/Å and two steps have gained under 0.03 eV.", "check_against_measurements": {"summary": "This method failed its comparison with measurements on such contacts. Against 47 published barriers of cleanly laid contacts on III–V crystals, nearly all pure metals and two on an antimony-covered face, it was 0.30 eV off (root mean square), and 0.19 eV too low on average. The difference between two contacts on one crystal was 0.22 eV off, which is worse than the 0.17 eV of predicting none, though the difference between two semiconductors under one metal did beat that. These compounds, the ordered alloys and interface energies are unchecked. So these values are this method's, and aren't known to be a real contact's.", "properties": {}}, "notes": ["with one cell, the barrier is that of the arrangement found, and another search could give a different one", "arsenic's chemical potential is against its layers as r²SCAN relaxed them, which lie much further apart than in grey arsenic", "every interface is clean and at 0 K; the search lets the outer 3 to 4 Å of each crystal mix, which for a reactive metal can take up most or all of the contact, as that may be only 11 Å thick", "the search is short and can miss the lowest arrangement, and the barriers have no image lowering or band bending", "the k-mesh is shifted to leave out the zone's centre, so states at a band's very edge aren't sampled; a negative barrier means that the Fermi level lies in the band, and its size is rough", "VASP supplied the band edges' small steps from the k-mesh to the true extrema, and the spin–orbit shift", "the two mixed elements' chemical potentials differ as the energies of formation of GaAs and GaP do, or as nearly as the contact allows", "Ga₂AsP is an ordered crystal, which stands for the alloy with equal parts"], "caution": "Some of these results are doubtful; see the notes after them.", "electron_barrier_eV": 0.64, "hole_barrier_eV": 1.17, "hse06_band_gap_eV": 1.81, "interface_energy_J_per_m2": 0.38, "interface_energy_with_no_reservoir_J_per_m2": 1.39, "values_are": "means over the cells", "cells_without_a_result": 0, "barrier_standard_error_eV": 0.14, "barrier_standard_error_is": "from the 0.14 eV by which such a contact's cells usually scatter", "chemical_potentials_against_the_elements_eV": {"Ga": -0.44, "As": -0.44, "P": -0.59, "Sc": -2.26, "Pt": -0.75}, "cells": [{"contact_face": "(100)", "contact_strains_percent": [-1.2, -1.2], "area_angstrom2": 61.8, "formula": "As20Ga36P20Pt40Sc16", "electron_barrier_eV": 0.64, "hole_barrier_eV": 1.17, "interface_energy_J_per_m2": 0.38, "rough_electron_barriers_at_the_semiconductors_upper_and_lower_faces_from_the_field_in_its_middle_eV": [0.58, 0.69], "k_mesh": [4, 4, 1], "largest_force_eV_per_angstrom": 0.031, "relaxation_settled": true, "thickest_mixed_layer_angstrom": 0.0, "contact_atoms": 56, "contact_atoms_over_3.6_angstrom_from_the_semiconductors": 40, "structure_from_the_learned_potential": {"lattice_angstrom": [[7.861, 0.0, 0.0], [0.0, 7.861, 0.0], [-0.007, -0.002, 40.709]], "species": ["Pt", "Pt", "Pt", "Pt", "Pt", "Pt", "Pt", "Pt", "Sc", "Sc", "Sc", "Sc", "Pt", "Pt", "Pt", "Pt", "P", "P", "P", "P", "Ga", "Ga", "Ga", "Ga", "As", "As", "As", "As", "Ga", "Ga", "Ga", "Ga", "P", "P", "P", "P", "Ga", "Ga", "Ga", "Ga", "As", "As", "As", "As", "Ga", "Ga", "Ga", "Ga", "P", "P", "P", "P", "Ga", "Ga", "Ga", "Ga", "As", "As", "As", "As", "Ga", "Ga", "Ga", "Ga", "P", "P", "P", "P", "Ga", "Ga", "Ga", "Ga", "As", "As", "As", "As", "Ga", "Ga", "Ga", "Ga", "P", "P", "P", "P", "Ga", "Ga", "Ga", "Ga", "As", "As", "As", "As", "Pt", "Pt", "Pt", "Pt", "Sc", "Sc", "Sc", "Sc", "Pt", "Pt", "Pt", "Pt", "Pt", "Pt", "Pt", "Pt", "Sc", "Sc", "Sc", "Sc", "Pt", "Pt", "Pt", "Pt", "Pt", "Pt", "Pt", "Pt", "Pt", "Pt", "Pt", "Pt", "Sc", "Sc", "Sc", "Sc", "Pt", "Pt", "Pt", "Pt"], "cartesian_positions_angstrom": [[0.005, 5.896, -16.26], [3.936, 5.896, -16.26], [0.005, 1.965, -16.26], [3.936, 1.965, -16.26], [1.968, 3.931, -16.225], [1.968, 7.862, -16.225], [5.899, 3.931, -16.225], [5.899, 7.862, -16.225], [3.932, 3.93, -14.392], [0.002, 7.86, -14.392], [0.002, 3.93, -14.392], [3.932, 7.861, -14.392], [1.966, 5.896, -14.123], [5.897, 5.896, -14.123], [1.966, 1.966, -14.123], [5.897, 1.966, -14.123], [5.895, 3.93, -12.597], [5.895, 7.861, -12.597], [1.964, 3.93, -12.597], [1.964, 7.861, -12.597], [-0.001, 3.929, -11.167], [3.929, 3.929, -11.167], [3.929, 7.86, -11.167], [-0.001, 7.86, -11.167], [0.0, 5.893, -9.746], [0.0, 1.963, -9.746], [3.931, 5.893, -9.746], [3.931, 1.963, -9.746], [5.896, 1.964, -8.294], [5.895, 5.895, -8.294], [1.965, 5.895, -8.294], [1.965, 1.964, -8.294], [5.895, -0.002, -6.964], [5.895, 3.928, -6.964], [1.965, 7.859, -6.964], [1.965, 3.928, -6.964], [0.0, 0.0, -5.61], [7.861, 3.931, -5.61], [3.93, 7.862, -5.61], [3.93, 3.931, -5.61], [0.0, 1.965, -4.171], [0.0, 5.896, -4.171], [3.93, 1.965, -4.171], [3.93, 5.896, -4.171], [5.896, 1.965, -2.731], [5.896, 5.896, -2.731], [1.965, 1.965, -2.731], [1.965, 5.896, -2.731], [5.896, 0.0, -1.39], [5.896, 3.931, -1.39], [1.965, 7.862, -1.39], [1.965, 3.931, -1.39], [0.0, 0.0, -0.048], [7.861, 3.931, -0.048], [3.93, 7.862, -0.048], [3.93, 3.931, -0.048], [0.0, 1.965, 1.39], [0.0, 5.896, 1.39], [3.93, 1.965, 1.39], [3.93, 5.896, 1.39], [5.896, 1.965, 2.83], [5.896, 5.896, 2.83], [1.965, 1.965, 2.83], [1.965, 5.896, 2.83], [5.896, 0.0, 4.172], [5.896, 3.931, 4.172], [1.965, 7.862, 4.172], [1.965, 3.931, 4.172], [0.0, 0.0, 5.513], [7.861, 3.931, 5.513], [3.93, 7.862, 5.513], [3.93, 3.931, 5.513], [-0.001, 1.964, 6.961], [-0.001, 5.895, 6.961], [3.929, 1.965, 6.961], [3.929, 5.895, 6.961], [5.895, 5.897, 8.379], [5.894, 1.966, 8.38], [1.964, 1.966, 8.38], [1.964, 5.897, 8.38], [1.964, 7.861, 9.747], [5.895, 3.931, 9.745], [5.895, 7.86, 9.745], [1.964, 3.93, 9.746], [-0.0, 3.929, 11.067], [-0.0, 7.86, 11.067], [3.93, 3.929, 11.067], [3.93, 7.86, 11.067], [3.93, 1.963, 12.577], [-0.001, 5.894, 12.577], [-0.001, 1.963, 12.577], [3.93, 5.894, 12.577], [1.963, 5.896, 14.252], [5.893, 1.966, 14.252], [1.963, 1.965, 14.252], [5.893, 5.895, 14.252], [3.926, 3.929, 14.486], [7.857, 7.86, 14.486], [-0.003, 3.929, 14.486], [3.928, 7.86, 14.486], [-0.002, 1.965, 16.326], [3.929, 5.895, 16.326], [3.929, 1.965, 16.326], [-0.002, 5.895, 16.326], [1.963, 7.862, 16.358], [5.893, 3.931, 16.358], [5.893, 7.862, 16.358], [1.963, 3.931, 16.358], [-0.003, 3.928, 18.41], [-0.003, 7.859, 18.41], [3.928, 3.928, 18.41], [3.927, 7.859, 18.41], [1.961, 5.896, 18.38], [1.961, 1.966, 18.38], [5.892, 5.896, 18.38], [5.892, 1.966, 18.38], [-0.002, 5.895, 20.407], [-0.002, 1.964, 20.407], [3.928, 5.895, 20.407], [3.928, 1.964, 20.407], [1.962, 3.93, 20.404], [1.962, 7.861, 20.404], [5.893, 3.93, 20.404], [5.893, 7.861, 20.404], [-0.003, 3.928, 22.402], [-0.003, 7.859, 22.402], [3.928, 3.929, 22.402], [3.928, 7.859, 22.402], [1.962, 5.896, 22.432], [1.962, 1.966, 22.432], [5.892, 5.896, 22.432], [5.892, 1.966, 22.432]]}, "structure_relaxed_in_r2scan": {"lattice_angstrom": [[7.861, 0.0, 0.0], [0.0, 7.861, 0.0], [-0.005, 0.0, 40.674]], "species": ["Pt", "Pt", "Pt", "Pt", "Pt", "Pt", "Pt", "Pt", "Sc", "Sc", "Sc", "Sc", "Pt", "Pt", "Pt", "Pt", "P", "P", "P", "P", "Ga", "Ga", "Ga", "Ga", "As", "As", "As", "As", "Ga", "Ga", "Ga", "Ga", "P", "P", "P", "P", "Ga", "Ga", "Ga", "Ga", "As", "As", "As", "As", "Ga", "Ga", "Ga", "Ga", "P", "P", "P", "P", "Ga", "Ga", "Ga", "Ga", "As", "As", "As", "As", "Ga", "Ga", "Ga", "Ga", "P", "P", "P", "P", "Ga", "Ga", "Ga", "Ga", "As", "As", "As", "As", "Ga", "Ga", "Ga", "Ga", "P", "P", "P", "P", "Ga", "Ga", "Ga", "Ga", "As", "As", "As", "As", "Pt", "Pt", "Pt", "Pt", "Sc", "Sc", "Sc", "Sc", "Pt", "Pt", "Pt", "Pt", "Pt", "Pt", "Pt", "Pt", "Sc", "Sc", "Sc", "Sc", "Pt", "Pt", "Pt", "Pt", "Pt", "Pt", "Pt", "Pt", "Pt", "Pt", "Pt", "Pt", "Sc", "Sc", "Sc", "Sc", "Pt", "Pt", "Pt", "Pt"], "cartesian_positions_angstrom": [[0.001, 5.896, -16.252], [3.932, 5.896, -16.252], [0.001, 1.965, -16.252], [3.932, 1.965, -16.252], [1.966, 3.93, -16.195], [1.966, 7.861, -16.195], [5.897, 3.93, -16.195], [5.897, 7.861, -16.195], [3.932, 3.93, -14.388], [0.001, 7.861, -14.388], [0.001, 3.93, -14.388], [3.932, 7.861, -14.388], [1.966, 5.895, -14.128], [5.897, 5.895, -14.128], [1.966, 1.964, -14.128], [5.897, 1.964, -14.128], [5.897, 3.93, -12.573], [5.897, 7.86, -12.573], [1.966, 3.93, -12.573], [1.966, 7.86, -12.573], [0.001, 3.929, -11.18], [3.931, 3.929, -11.18], [3.931, 7.859, -11.18], [0.001, 7.859, -11.18], [0.0, 5.894, -9.749], [0.0, 1.963, -9.749], [3.931, 5.894, -9.749], [3.931, 1.963, -9.749], [5.896, 1.963, -8.307], [5.896, 5.894, -8.307], [1.966, 5.894, -8.307], [1.966, 1.963, -8.307], [5.896, -0.002, -6.955], [5.896, 3.929, -6.956], [1.965, 7.86, -6.955], [1.965, 3.929, -6.956], [0.0, 0.0, -5.61], [7.861, 3.931, -5.61], [3.93, 7.862, -5.61], [3.93, 3.931, -5.61], [0.0, 1.965, -4.171], [0.0, 5.896, -4.171], [3.93, 1.965, -4.171], [3.93, 5.896, -4.171], [5.896, 1.965, -2.731], [5.896, 5.896, -2.731], [1.965, 1.965, -2.731], [1.965, 5.896, -2.731], [5.896, 0.0, -1.39], [5.896, 3.931, -1.39], [1.965, 7.862, -1.39], [1.965, 3.931, -1.39], [0.0, 0.0, -0.048], [7.861, 3.931, -0.048], [3.93, 7.862, -0.048], [3.93, 3.931, -0.048], [0.0, 1.965, 1.39], [0.0, 5.896, 1.39], [3.93, 1.965, 1.39], [3.93, 5.896, 1.39], [5.896, 1.965, 2.83], [5.896, 5.896, 2.83], [1.965, 1.965, 2.83], [1.965, 5.896, 2.83], [5.896, 0.0, 4.172], [5.896, 3.931, 4.172], [1.965, 7.862, 4.172], [1.965, 3.931, 4.172], [0.0, 0.0, 5.513], [7.861, 3.931, 5.513], [3.93, 7.862, 5.513], [3.93, 3.931, 5.513], [-0.001, 1.965, 6.956], [-0.001, 5.896, 6.956], [3.929, 1.965, 6.956], [3.929, 5.896, 6.956], [5.894, 5.896, 8.399], [5.894, 1.965, 8.399], [1.964, 1.965, 8.4], [1.964, 5.896, 8.4], [1.963, 7.861, 9.748], [5.894, 3.93, 9.746], [5.894, 7.861, 9.746], [1.963, 3.93, 9.747], [-0.002, 3.93, 11.085], [-0.002, 7.861, 11.085], [3.929, 3.93, 11.085], [3.929, 7.861, 11.085], [3.928, 1.965, 12.564], [-0.002, 5.895, 12.564], [-0.002, 1.965, 12.564], [3.928, 5.895, 12.564], [1.962, 5.896, 14.261], [5.893, 1.965, 14.261], [1.962, 1.965, 14.261], [5.893, 5.895, 14.261], [3.927, 3.93, 14.498], [7.857, 7.861, 14.498], [-0.003, 3.93, 14.498], [3.927, 7.861, 14.498], [-0.004, 1.965, 16.308], [3.927, 5.896, 16.308], [3.927, 1.965, 16.308], [-0.004, 5.896, 16.308], [1.962, 7.861, 16.367], [5.892, 3.93, 16.367], [5.892, 7.861, 16.367], [1.962, 3.93, 16.367], [-0.004, 3.93, 18.405], [-0.004, 7.861, 18.405], [3.927, 3.93, 18.405], [3.927, 7.861, 18.405], [1.962, 5.895, 18.369], [1.962, 1.965, 18.369], [5.892, 5.895, 18.369], [5.892, 1.965, 18.369], [-0.004, 5.896, 20.382], [-0.004, 1.965, 20.382], [3.927, 5.896, 20.382], [3.927, 1.965, 20.382], [1.962, 3.93, 20.407], [1.962, 7.861, 20.407], [5.892, 3.93, 20.407], [5.892, 7.861, 20.407], [-0.004, 3.93, 22.385], [-0.004, 7.861, 22.385], [3.927, 3.93, 22.385], [3.927, 7.861, 22.385], [1.962, 5.895, 22.422], [1.962, 1.965, 22.422], [5.892, 5.895, 22.422], [5.892, 1.965, 22.422]]}}], "notes_on_the_results": {"notes": ["in cell 1 the two interfaces together are rich in the semiconductor's anions, as the search could choose among a face's endings and add atoms; a real contact with fewer to draw on could have another barrier", "the search could add or remove atoms at the chemical potentials given, as if from a reservoir, and the interface energy includes what that gained; had the two crystals been their only source, with pure elements left over or the alloy's proportions shifted, the same cells would give 1.39 J/m², or less if those elements reacted in turn", "along (001) this ordered alloy is a stack of pure planes, and the search tried only three of each face's four endings, so which parent compound's layer meets the contact, and a surplus of up to a plane, may come from that limit or from only a slight preference"]}, "run_times": ["structure search with the learned potential PET-MAD, 3 runs (124 to 174 atoms): 451 to 728 s each on 16 vCPUs (AMD EPYC, Intel Xeon).", "r²SCAN relaxation in our DFT code (132 atoms): 142 s on 16 vCPUs (AMD EPYC).", "r²SCAN single point in our DFT code (132 atoms): 760 s on 16 vCPUs (AMD EPYC)."]}